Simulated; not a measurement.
{"formula": "KCuCoBr5", "space_group": "C2/c", "property": "Bader charges", "method": {"name": "r²SCAN+U+rVV10 (U = 2.3 eV on Co), with Bader's analysis of the density", "program": "our DFT code", "known_error": "In our tests on over 100 crystals, our DFT code's and VASP's mean charges of an element differed by 0.01 e in the median, and by about 0.3 e at most, in perchlorates, where our DFT code's match a calculation with all the electrons."}, "notes": ["Sites are numbered by element in the order of the structure's list, and are given only where an element's atoms differ by 0.05 e or more.", "A Bader charge is not an oxidation state: in a salt it's usually smaller, and in an alloy it also counts how the atoms share the space.", "Our own script averages the atoms' charges, and gives any maximum of the density on a bond between two like atoms of a non-metal or metalloid to those atoms.", "The remaining notes are on the crystal's structure and ground state.", "r²SCAN binds monovalent Cu in halides too weakly against divalent Cu and the metal, by 0.3 to 0.5 eV for each Cu atom in our tests against measurement. So it makes the real CuCl, CuBr and CuI unstable, and halides with less Cu too stable.", "r²SCAN+U+rVV10 can choose the wrong magnetic order, or give one to a crystal that really has none."], "caution": "The crystal's structure or ground state is in some doubt; see the notes after the results.", "structure": {"cell": {"a": 9.255, "b": 11.631, "c": 8.98, "beta": 109.11}, "sites": [["K", "4e", 0, 0.3622, 0.25], ["Cu", "4a", 0, 0, 0], ["Co", "4e", 0, 0.6999, 0.25], ["Br", "4e", 0, 0.0767, 0.25], ["Br", "8f", 0.1274, 0.1809, 0.6093], ["Br", "8f", 0.176, 0.4131, 0.9518]], "relaxed_in": "r²SCAN+U+rVV10 (U = 2.3 eV on Co)", "starting_structure": "a calculated one from the Alexandria database"}, "values": {"mean_charges_e": {"K": 0.86, "Cu": 0.84, "Co": 1.08, "Br": -0.56}, "charges_of_unlike_sites_e": {"Br1": -0.45, "Br2": -0.52, "Br3": -0.64}, "mean_basin_volumes_Å3": {"K": 21.8, "Cu": 12.4, "Co": 13.8, "Br": 36.1}}, "ground_state": {"method": "r²SCAN+U+rVV10", "program": "our DFT code", "energy_above_hull_meV_per_atom": 44, "magnetic_order": "antiferromagnetic"}, "notes_on_the_results": {"notes": ["The remaining notes are on the crystal's structure and ground state.", "In its magnetic order, a distortion shifts atoms by up to 0.09 Å, which is averaged out in the structure that is given.", "The crystal has moments on Cu, which has no U, and in our tests on such compounds the gap in r²SCAN+U+rVV10 was typically a third of HSE06's."]}, "run_times": {"this_property": ["Our DFT code, r²SCAN+U+rVV10 single point with Bader charges (32 atoms, 60 k-points, spin-polarised): 8.6 min on 16 vCPUs (Intel Xeon)."]}}